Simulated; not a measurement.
{"formula": "Ta3N5", "space_group": "Cmcm", "property": "relaxed structure and ground state", "method": {"name": "r²SCAN", "program": "ABINIT 10.8.3", "in_general": "The crystal is relaxed with density functional theory in ABINIT, a plane-wave PAW code, using r²SCAN, a meta-GGA functional, with spin. DFT starts from a learned potential's guess (PET-MAD or PET-OMat) where that lies near the starting structure, and from the starting structure too where the guess goes far. A few collinear magnetic orders are tried wherever a moment survives, and the relaxation keeps the starting symmetry unless such an order lowers it. All this is at 0 K, for perfectly ordered crystals, without zero-point energy, spin–orbit coupling, a Hubbard U or long-range dispersion forces. ABINIT's PAW files are the JTH set, which was made with PBE.", "caveats": ["With this program's PAW files, the formation energies of some oxides, nitrides and fluorides lay 0.04 to 0.07 eV per atom from another program's in tests."]}, "values": {"volume_Å3_per_atom": 12.8, "density_g_per_cm3": 9.93, "formation_energy_eV_per_atom": -1.262, "band_gap_eV": 1.58, "least_direct_gap_eV": 1.83, "magnetic_order": "none"}, "structure": {"cell": {"a": 3.879, "b": 10.26, "c": 10.296}, "sites": [["Ta", "4c", 0, 0.1969, 0.25], ["Ta", "8f", 0, 0.1335, 0.5599], ["N", "4c", 0, 0.7634, 0.25], ["N", "8f", 0, 0.047, 0.1189], ["N", "8f", 0, 0.3079, 0.0739]], "relaxed_in": "r²SCAN", "starting_structure": "a measured one from the Crystallography Open Database", "before_relaxation": {"space_group": "Cmcm", "cell": {"a": 3.886, "b": 10.212, "c": 10.262}, "sites": [["Ta", "4c", 0, 0.1971, 0.25], ["Ta", "8f", 0, 0.1346, 0.5591], ["N", "4c", 0, 0.7632, 0.25], ["N", "8f", 0, 0.047, 0.1195], ["N", "8f", 0, 0.3086, 0.0738]]}}, "measured": ["Measured at 16 K: a = 3.886 Å, b = 10.212 Å and c = 10.262 Å (Acta Crystallographica C 47, 2291, 1991; COD 1005006). The relaxed volume is 0.6% larger. In the measured cell, the relaxed fractional coordinates put every atom within 0.02 Å of its measured place."], "notes_on_the_results": {"notes": ["Relaxed Ta₃N₅: space group Cmcm, 16 atoms in the primitive cell, 12.80 Å³ per atom, 9.93 g/cm³", "Neighbours: Ta1 has 6 N (2 at 2.05, 2 at 2.06 and 2 at 2.14 Å) and 6 Ta at 3.26 Å. Ta2 has 6 N at 1.95 to 2.26 Å and 6 Ta (1 at 3.00, 3 at 3.26 and 2 at 3.32 Å). N1 has 4 Ta (2 at 2.06 and 2 at 2.22 Å). N2 has 3 Ta (1 at 1.95, 1 at 2.04 and 1 at 2.05 Å). N3 has 4 Ta (2 at 2.04, 1 at 2.14 and 1 at 2.26 Å).", "Formation energy: −1.262 eV per atom, from bcc Ta (space group Im-3m) and N₂ molecules.", "Magnetism: no moments survive from a start with parallel spins.", "Band gap (r²SCAN): 1.58 eV, indirect, from a point near k = (0.29, 0, 0) to the zone-boundary point k = (0, 1, 0). The least direct gap is 1.83 eV, at a point near k = (0, 0.5, 0). Here k is in the reciprocal axes of the conventional cell."]}, "run_times": {"this_calculation": ["ABINIT, r²SCAN single point, 2 runs (16 atoms): 4.3 min (24 k-points, spin-polarised, light settings) and 4.8 min (96 k-points) on 16 vCPUs (AMD EPYC).", "The learned potential PET-OMat, finite-difference Hessian to precondition DFT's relaxation (16 atoms): 5 s on 4 vCPUs (AMD EPYC).", "ABINIT, r²SCAN relaxation (16 atoms, 24 k-points, 3 steps): 9.2 min on 16 vCPUs (AMD EPYC).", "ABINIT, r²SCAN single point with band energies (16 atoms, 48 k-points, bands at 109 k-points): 7.6 min on 16 vCPUs (AMD EPYC).", "Together these used 6.9 vCPU-hours."]}}